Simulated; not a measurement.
{"formula": "BaAgAs", "space_group": "P-6m2", "property": "orbital make-up of the electronic states", "method": {"name": "r²SCAN+rVV10, with Löwdin's projections of the states", "program": "our DFT code", "known_error": "In our tests on 61 crystals, our DFT code and VASP agreed within 0.05 eV on a centre and 1 point on a share nine times in ten, but another choice of orbitals often changes a share by 10 to 60% of itself, and typically moves a centre by 0.1 eV, or by 0.3 for an early metal's d and 0.7 for a metal's p."}, "notes": ["Our DFT code projects the states on free atoms' orbitals, made orthogonal by Löwdin's method, and our own script averages over energy, so counts and shares are approximate.", "A shell's centre is the mean energy of the middle 80% of its filled states, over all its element's atoms, and its marks are the means around their 10% and 90% points. Its count includes its share of the bonds, so a formally empty shell has one too.", "Energies are from the valence-band top, and states are counted down to −12 eV, or −17 for Ba 5p, As 4s and As 4p. A shell may have gaps between its marks, so its centre is a mean and needn't be a level. Weight in a distant band can pull a mark far out, and the centre too.", "The shares of the highest filled and the lowest empty state are means over any states that are degenerate with them. Those within 0.3 eV can differ, since a flatter band nearby can outweigh that state.", "The rest of the states lies in shells that aren't named, such as most elements' outer s, or in no orbital, as between the atoms. At the lowest empty state it is so large that the named shells are a poor description. Most metals' empty p shells aren't projected on, so their neighbours' counts and shares take in part of that weight.", "The empty d shell of Ba is projected on for the shares, and not for the counts.", "The d shell of Ba is wide enough to take in part of the neighbours' states, so its weight in the filled states can be too high.", "These states are calculated without spin–orbit coupling, which would split Ba 5p."], "caution": "The crystal's structure or ground state is in some doubt; see the notes after the results.", "structure": {"cell": {"a": 4.594, "c": 13.46}, "sites": [["Ba", "1a", 0, 0, 0], ["Ba", "2g", 0, 0, 0.3342], ["Ag", "1d", "1/3", "2/3", 0.5], ["Ag", "2i", "2/3", "1/3", 0.1669], ["As", "1f", "2/3", "1/3", 0.5], ["As", "2h", "1/3", "2/3", 0.1696]], "relaxed_in": "r²SCAN+rVV10", "starting_structure": "a calculated one from the Alexandria database"}, "values": {"filled_shells": {"Ba 5p": {"electrons_per_atom": 6.0, "centre_eV": -13.88, "lower_mark_eV": -14.1, "upper_mark_eV": -13.3}, "Ag 4d": {"electrons_per_atom": 9.8, "centre_eV": -5.21, "lower_mark_eV": -5.6, "upper_mark_eV": -4.3}, "As 4s": {"electrons_per_atom": 1.8, "centre_eV": -10.69, "lower_mark_eV": -11.5, "upper_mark_eV": -7.9}, "As 4p": {"electrons_per_atom": 4.6, "centre_eV": -2.38, "lower_mark_eV": -5.4, "upper_mark_eV": -1.2}}, "shares_within_0.3_eV_of_the_valence_band_top_percent": {"As 4p": 71, "Ag 4d": 15, "Ba 5d": 8, "the rest": 6}, "shares_within_0.3_eV_of_the_conduction_band_bottom_percent": {"Ba 5d": 60, "As 4p": 9, "As 4s": 4, "Ag 4d": 1, "the rest": 26}, "shares_of_the_highest_filled_state_percent": {"As 4p": 78, "Ag 4d": 15, "the rest": 6}, "shares_of_the_lowest_empty_state_percent": {"As 4s": 37, "Ag 4d": 2, "Ba 5d": 2, "As 4p": 1, "the rest": 58}}, "ground_state": {"method": "r²SCAN+rVV10", "program": "our DFT code", "energy_above_hull_meV_per_atom": 9, "magnetic_order": "none"}, "notes_on_the_results": {"notes": ["The highest energy at which Ba 5p holds most of the states is −13.63 eV, and the next band begins 2.30 eV above that.", "The remaining notes are on the crystal's structure and ground state.", "The crystal lies 9 meV per atom above another structure of this formula, a measured one (COD 7209304) in space group P6_3/mmc.", "In r²SCAN+rVV10, a gap as narrow as this crystal's is often half the real one, or less."]}, "run_times": {"this_property": ["Our DFT code, r²SCAN+rVV10 single point with density of states, 2 runs (9 atoms, 192 k-points, 980-point k-mesh for the density of states): 20 to 26 s each on 16 vCPUs (AMD EPYC).", "Of these, the runs added for the analysis of the shells (methods run: r²SCAN+rVV10) used 6.9 vCPU-minutes.", "Of these, the runs added for the analysis of the band edges (methods run: r²SCAN+rVV10) used 5.3 vCPU-minutes.", "A calculation may also rest on runs that weren't added for it."]}}